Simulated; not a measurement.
{"what": "Modifying a surface, as before an etch: added HCl, on a rearranged form of α-cristobalite SiO₂(101) with NH₂", "coverage": "4 HCl molecules in the cell, which is 2.5 per nm², or 1 for each (1×1) cell of the unreconstructed face", "series": "The coverage changes, through 1, 2, 4, 6 and 8 in the cell.", "method": "Plane-wave PAW DFT in our DFT code, with a smooth cutoff centred on 570 eV, a Γ-centred 2×2 mesh, a dipole correction, and Gaussian smearing of 0.02 eV, extrapolated to zero. Slabs and gases were relaxed in r²SCAN+rVV10. RPBE, rev-vdW-DF2 and HSE06 are single points on the r²SCAN+rVV10 structures and lattice, and of those only rev-vdW-DF2 has dispersion. The cell keeps the untreated lattice, so a modified layer can be strained. Energies have no zero-point, thermal or spin–orbit terms, and none is a barrier. Each slab's energy had a search for lower electronic states, spin-polarised ones included (a lighter one in HSE06). Each gas is the lowest of a few shapes, in each functional's own lowest spin, which needn't be the measured ground state.", "starting_surface": "H₂₄N₈O₅₆Si₃₂, over 163.2 Å². The slab was cut from the bulk crystal, with two sheets of tetrahedra. Its lowest layers are held at the bulk's places, and their cut bonds are capped with H. Its top was annealed with the learned potential PET-MAD-S 1.6, and r²SCAN+rVV10 then chose among several forms. Its top sheet keeps the crystal's tilts. In r²SCAN+rVV10 another pattern of tilts is lower, by 9 meV for each NH₂. All that, and any count in its name, describes the surface as it was first made. A further search with nothing added, on learned potentials and then in DFT, found a rearranged form, which is the start here. Its energy against the first, in eV a cell, is -0.12 in r²SCAN+rVV10, +0.04 in RPBE and -0.10 in rev-vdW-DF2. Back bonds broken: none. New ones: none. A real surface needn't have this form.", "search": "Basin hopping with short anneals, on the learned potentials PET-MAD-XS and PET-MAD-S (1.6), which have no spin, tried 10,104 structures, with the added atoms on the surface, in its bonds and beneath it. The lowest from a search that began on the surface as it was first made was a start and a candidate too. The lowest structures at a neighbouring coverage (after a further search) and with other added elements were also tried here, first on a learned potential. The structure shown was missed by this coverage's own search, and found by a further search from a neighbouring coverage's lowest. The surface's own atoms could move, but none was added or lost. A structure didn't count if a molecule had come off (but for a hydride that hydrogen bonds hold), if two like added atoms had bonded, if one lay among the held atoms, or if it stood over 6 Å above the starting top. DFT calculated 20 of them and relaxed 12, with PET-MAD-S choosing the optimiser's steps. The lowest in this cell needn't be the real surface's form, nor one that it can reach.", "known_errors": "This surface's values haven't been checked against measurements. On elemental metals, r²SCAN+rVV10 overbound 14 measured adatoms by a mean 12% of their bonds (0.41 eV), and RPBE erred by 5%. Against nine measured enthalpies of reactions among main-group gases, the bare electronic energies were off by a mean 2% (0.16 eV) in r²SCAN+rVV10, 8% in RPBE, 5% in rev-vdW-DF2 and 2% in HSE06. Against four of tungsten's fluorides, which also lack spin–orbit coupling, r²SCAN+rVV10 overbound by a mean 7% (0.9 eV). Removal energies haven't been checked against measurements, and aren't etch rates. They can jump by several eV between coverages, with how well the hole heals. Of about 1,600 whose remaining atoms another calculation also reached, a fifth were over 10% lower with the rest in its lowest known form. RPBE's removal energies can be far below the others'. In one test each on Si, TiN and HfO₂, relaxing the slabs in RPBE at its own volume raised them by 1, 5 and 19% (up to 0.65 eV), which closed under a fifth of that difference. A second search, twice as hard and from another seed, ended over 0.05 eV a cell above or below the first in 3 of 78 plain overlayers, and in 33 of 76 rebuilt layers. Those 33 differed by a median 3% of the mean reaction energy (0.04 eV), and four by over 10%. On the same structures and one k-point, VASP differed from our DFT code by a mean 0.7% in both 173 reaction energies (0.01 eV) and 100 removal energies (0.03 eV).", "lowest_structure_in_r²SCAN+rVV10": "The added atoms lie on the surface, and break none of its back bonds. Still whole: 0 of the 4 HCl. Formed, and still on the surface: 2 NH₄⁺.", "reaction_energies_eV (negative is downhill)": [{"reaction": "HCl(g) → HCl(surface, split or whole)", "mean_from_the_starting_surface": {"r²SCAN+rVV10": -1.02, "RPBE": -0.72, "rev-vdW-DF2": -0.96, "HSE06": -0.87}, "methods_on_its_sign": "they agree", "mean_from_2_to_4_in_the_cell": {"r²SCAN+rVV10": -1.1, "RPBE": -0.91, "rev-vdW-DF2": -1.06, "HSE06": -1.02}}], "taking_off_an_atom": {"about": "The energy to take one atom of the surface into the gas, alone or with ligands from within 5 Å. PET-MAD-S ranked up to 12 unlike atoms that have enough within that reach, mostly with only their own and the nearest others, and DFT relaxed what the easiest of those left behind. That had no further search, so each value is an upper bound on its reaction's energy in this cell. A lone atom was taken from a modified site. Bonds and moves are net changes, since a like atom can drop into the hole. Only these products were tried.", "from_this_surface": [{"leaves_as": "H₂O(g)", "its_unpaired_electrons_in_r²SCAN+rVV10": 0, "energy_eV": {"r²SCAN+rVV10": 2.35, "RPBE": 2.14, "rev-vdW-DF2": 2.25, "HSE06": 2.3}, "methods_on_the_sign": "they agree", "bonds_cut": {"Si–O": 2, "N–H": 2}, "net_bonds_gained_by_the_rest": {"Si–N": 1, "Si–Cl": 1}, "its_ligands": "It had none of its 2 ligands, and took 2 from other atoms.", "atoms_tried": 12, "largest_move_of_the_rest_Å": 3.61}]}, "the_modified_layer": {"about": "All in r²SCAN+rVV10, as means over each group. For the surface's own atoms, two numbers are the values before and after the modification. Bonds are judged by distance. A back bond joins two of the starting surface's atoms, other than H and terminal groups, and counts as broken once it's 25% longer or another atom has gone into it. ICOHP (more negative for a stronger covalent bond, and not a bond energy) and the bond order ICOBI come from our DFT code's own, still provisional projection, and compare only between bonds of the same elements. Bader's charges are left out where their basins are in doubt. Löwdin's depend on the projection, and show only trends.", "added_atoms": [{"atoms": "2 Cl, held by hydrogen bonds alone", "Bader_charge_e": -0.78, "Löwdin_charge_e": -0.65}, {"atoms": "2 Cl, bonded to 1 Si", "height_over_those_Å": 1.94, "Bader_charge_e": -0.8, "Löwdin_charge_e": -0.27, "Cl–Si": {"length_Å": 2.055, "ICOHP_eV": -7.7, "ICOBI": 0.85}}, {"atoms": "4 H, bonded to 1 N", "height_over_those_Å": 0.2, "Bader_charge_e": 0.48, "Löwdin_charge_e": 0.34, "H–N": {"length_Å": 1.04, "ICOHP_eV": -8.3, "ICOBI": 0.77}}], "lowest_and_highest_added_atom_over_the_starting_top_Å": [-0.88, 2.1], "mean_distance_to_the_nearest_like_added_atom_Å": {"Cl": 4.56, "H": 1.69}, "the_surface's_atoms": [{"atoms": "2 lifted N, bonded to 2 H of the added atoms", "rise_Å": 2.4, "Bader_charge_e": [-1.6, -1.14], "change_of_Löwdin_charge_e": 0.35}, {"atoms": "2 Si, bonded to 1 Cl of the added atoms", "rise_Å": -0.06, "Bader_charge_e": [3.33, 3.3], "change_of_Löwdin_charge_e": -0.08, "back_bonds_an_atom": {"before": 3.0, "kept": 3.0}, "kept_back_bonds": {"to": "O", "length_Å": [1.621, 1.606], "ICOHP_eV": [-8.91, -9.01], "ICOBI": [0.748, 0.777]}}], "broken_back_bonds_in_the_cell": 0, "held_by_hydrogen_bonds_alone": {"NH₄⁺": 2, "Cl⁻": 2}}, "levels_eV": {"about": "The edges are the highest filled and lowest empty levels on the mesh, from the vacuum over the top face. The whole slab's are often states of its untreated back, so the upper half's take only levels with a third or more of their weight above about the starting slab's middle, and can jump by 1 eV or more as a level crosses that share. They are a thin slab's, which may be surface states, and aren't the bulk's ionisation energy or electron affinity.", "edges": {"r²SCAN+rVV10": {"before": {"whole_slab": [-5.96, -0.47], "upper_half": [-5.96, -0.47]}, "after": {"whole_slab": [-6.12, -1.04], "upper_half": [-6.12, -1.04]}}, "HSE06": {"before": {"whole_slab": [-6.72, -0.58], "upper_half": [-6.72, -0.58]}, "after": {"whole_slab": [-6.84, -1.11], "upper_half": [-6.84, -1.11]}}}, "rise_of_the_vacuum_level_over_the_held_atoms'_potential": {"r²SCAN+rVV10": 0.83, "RPBE": 0.83, "rev-vdW-DF2": 0.81, "HSE06": 0.84}}, "other_structures": {"others_that_r²SCAN+rVV10_relaxed_to_within_0.01_to_0.2_eV_a_cell": 4, "some_with_other_sites_or_bonds (which needn't be the next lowest)": [{"r²SCAN+rVV10_energy_above_this_one_eV_a_cell": 0.03, "added_atoms": "4 H bonded to 1 N; 3 Cl held by hydrogen bonds alone; 1 Cl bonded to 1 Si. Broken bonds of the surface's own: 0."}, {"r²SCAN+rVV10_energy_above_this_one_eV_a_cell": 1.38, "added_atoms": "3 H bonded to 1 N; 2 Cl bonded to 1 Si; 2 Cl held by hydrogen bonds alone; 1 H bonded to 1 O. Broken bonds of the surface's own: 1."}]}, "structure": {"about": "Relaxed in r²SCAN+rVV10, in Cartesian Å, and without its 56 deepest atoms.", "cell": [[12.857, 0.0, 0.0], [-2.052, 12.692, 0.0], [0.0, 0.0, 29.0]], "added": ["H 7.44 0.99 13.23", "H 11.33 0.98 12.48", "Cl 7.50 10.75 12.44", "H 8.73 1.49 12.26", "Cl 10.29 2.80 12.19", "H 9.07 12.02 12.13", "Cl 4.99 8.03 10.26", "Cl 1.33 11.17 10.26"], "others": ["H 10.50 12.56 12.83", "H 6.54 12.54 12.72", "N 8.05 0.71 12.47", "N 11.82 0.12 12.18", "H 7.50 0.40 11.64", "H 12.22 0.40 11.24", "H 3.15 2.69 11.13", "H 0.22 5.41 11.11", "H 8.18 8.85 11.05", "H 5.72 11.16 10.79", "H 11.54 4.86 10.73", "H 9.48 7.88 10.73", "H 9.07 4.29 10.72", "H 4.09 11.24 10.58", "H 3.50 1.19 10.54", "N 4.96 11.73 10.41", "N -0.45 5.25 10.39", "N 3.08 2.09 10.33", "N 8.66 8.31 10.33", "H 12.11 2.32 10.27", "H 0.82 1.80 10.19", "H 8.48 5.78 10.18", "N -0.15 1.56 9.96", "N 8.89 4.89 9.92", "O 8.51 0.58 8.86", "O 10.15 10.12 8.86", "O 1.04 6.84 8.85", "Si -0.28 5.89 8.84", "Si 8.89 9.09 8.84", "O 4.76 3.71 8.84", "Si 5.18 12.29 8.81", "Si 3.45 2.76 8.80", "O 7.56 9.94 8.45", "O 5.89 0.41 8.41", "O 11.28 6.75 8.40", "Si 8.74 4.26 8.37", "O 2.18 3.66 8.34", "Si 5.00 7.35 8.33", "Si 12.53 1.06 8.33", "Si 1.27 10.50 8.30", "O 9.64 2.91 8.26", "O 5.90 6.03 8.24", "O 2.16 9.17 8.24", "O -1.51 12.39 8.16", "O 10.98 0.71 8.00", "O -0.24 10.14 7.91", "O 7.24 3.81 7.90", "O 3.50 6.96 7.89", "Si 9.51 1.36 7.85", "Si 2.01 7.60 7.82", "Si 5.77 4.46 7.82", "Si -1.71 10.83 7.81", "O 3.64 1.54 7.75", "O 5.37 11.13 7.69", "O -0.10 4.75 7.68", "O 9.12 7.99 7.66", "O 5.58 8.50 7.37", "O 1.88 11.64 7.36", "Si 6.38 9.92 7.34", "Si 4.69 0.39 7.33", "Si 10.08 6.75 7.31", "O 9.25 5.37 7.29", "Si 0.95 3.60 7.29", "O 0.23 2.15 7.28"]}, "run_times": ["r²SCAN+rVV10 relaxation of the starting surface in our DFT code, with other functionals' single points, 2 runs (120 atoms): 847 to 1,599 s each on 16 vCPUs (AMD EPYC 9755, Intel Xeon).", "r²SCAN+rVV10 relaxations of a gas in our DFT code, with other functionals' single points, 2 runs (2 to 3 atoms): 291 to 800 s each on 8 vCPUs (AMD EPYC).", "relaxations with the treatment undone, on the learned potential PET-MAD-S (1.6): 92 s on 16 vCPUs (AMD EPYC 9755).", "HSE06 single points in our DFT code, from r²SCAN+rVV10's states, 2 runs (120 to 128 atoms): 45 to 63 s each on one H100.", "basin hopping on the learned potentials PET-MAD-XS and PET-MAD-S (1.6), 6 runs (128 atoms): 1,908 to 4,279 s each on 16 vCPUs (AMD EPYC, Intel Xeon).", "r²SCAN+rVV10 relaxations of a coverage's candidates in our DFT code, with other functionals' single points, 2 runs (128 atoms): 830 to 3,274 s each on 16 vCPUs (AMD EPYC 9755, Intel Xeon).", "relaxations with a learned potential, and not DFT, 3 runs (128 atoms): 1 to 3 s each on one shared H100.", "r²SCAN+rVV10 relaxations of the surfaces that products leave behind, in our DFT code, with other functionals' single points (125 atoms): 1,459 s on 16 vCPUs (AMD EPYC 9755)."]}